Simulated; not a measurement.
{"formula": "Sr2RuO4", "space_group": "I4/mmm", "property": "phonon spectrum", "method": {"name": "harmonic phonons by finite displacements in r²SCAN", "program": "Our DFT code for the forces and phonopy 4.13 for the interpolation, with our own scripts for the force constants and sums", "known_error": "In our tests of r²SCAN, 11 of 136 crystals with a measured structure had an imaginary mode, and in 7 crystals whose lowest mode was at 20i to 73i cm⁻¹, VASP's lay within 9 cm⁻¹ of it."}, "notes": ["The force constants are from frozen waves at 4 distinct wavevectors, on a superlattice that is at least 7 Å across.", "The electrons are smeared by 0.15 eV, which weakens any anomaly that comes from the Fermi surface.", "The zone's boundary is listed only where a wave doubles the cell.", "The k-points can move a metal's low modes far: in our tests a denser mesh raised one by half in one metal, and made a large imaginary one real in another.", "The spectrum is that of this magnetic state, and weak moments that the real metal lacks could hide an instability.", "The dispersion's lines are in the reciprocal axes of the conventional cell, and run from Γ up to the wave that doubles the primitive cell. A point with * is interpolated, which is least sure for the lowest branches, and can make a real mode imaginary. On a superlattice under 10 Å across, a low mode with * can be off by half or more, as one was in our test of HfVGe.", "A negative frequency is an imaginary one.", "Wavevectors q are in the reciprocal axes of the conventional cell.", "The remaining notes are on the crystal's structure and ground state.", "Without a U, r²SCAN can turn an insulating oxide or halide with moments into a metal.", "r²SCAN can give a metal moments that are too large, or that the real one lacks, and can choose the wrong order."], "caution": "Some of these results are doubtful; see the notes after them.", "structure": {"cell": {"a": 3.89, "c": 12.692}, "sites": [["Sr", "4e", 0, 0, 0.3538], ["Ru", "2a", 0, 0, 0], ["O", "4c", 0, 0.5, 0], ["O", "4e", 0, 0, 0.1618]], "relaxed_in": "r²SCAN", "starting_structure": "a measured one from the Crystallography Open Database"}, "values": {"has_imaginary_modes": true, "most_imaginary_frequency_cm-1": -124, "most_imaginary_at": "q = (1/2, 1/2, 0)", "highest_frequency_cm-1": 761, "optical_frequencies_at_gamma_cm-1": [111, 111, 133, 133, 190, 200, 235, 235, 251, 251, 286, 301, 301, 360, 453, 556, 631, 631], "frequencies_at_zone_boundary_cm-1": {"q = (1/2, 1/2, 0)": [-124, 50, 87, 117, 133, 137, 141, 165, 178, 230, 236, 270, 317, 336, 363, 373, 374, 471, 497, 681, 761], "q = (0, 0, 1)": [71, 71, 91, 91, 135, 135, 142, 159, 181, 211, 211, 261, 261, 286, 306, 306, 374, 441, 580, 631, 631], "q = (1/2, 0, 1/2)": [93, 95, 97, 116, 130, 140, 151, 171, 205, 240, 247, 262, 286, 305, 325, 354, 386, 490, 498, 628, 683]}, "dispersion_cm-1": {"(ζ, 0, 0)": {"ζ = 0": [0, 0, 0, 111, 111, 133, 133, 190, 200, 235, 235, 251, 251, 286, 301, 301, 360, 453, 556, 631, 631], "ζ = 1/4*": [63, 77, 107, 113, 115, 140, 165, 167, 212, 222, 241, 250, 268, 301, 318, 344, 350, 460, 535, 630, 657], "ζ = 1/2*": [83, 93, 98, 128, 129, 140, 151, 170, 206, 242, 245, 264, 286, 305, 322, 354, 387, 492, 496, 628, 683], "ζ = 3/4*": [79, 91, 92, 106, 138, 157, 159, 170, 202, 212, 225, 256, 276, 306, 308, 348, 360, 457, 547, 630, 656], "ζ = 1": [71, 71, 91, 91, 135, 135, 142, 159, 181, 211, 211, 261, 261, 286, 306, 306, 374, 441, 580, 631, 631]}, "(ζ, ζ, 0)": {"ζ = 0": [0, 0, 0, 111, 111, 133, 133, 190, 200, 235, 235, 251, 251, 286, 301, 301, 360, 453, 556, 631, 631], "ζ = 1/8*": [55, 60, 86, 104, 118, 145, 155, 185, 204, 216, 238, 239, 270, 305, 311, 321, 350, 455, 545, 633, 645], "ζ = 1/4*": [88, 94, 100, 116, 124, 169, 169, 176, 186, 209, 231, 236, 310, 328, 333, 334, 356, 461, 523, 645, 686], "ζ = 3/8*": [-53, 83, 104, 121, 124, 128, 144, 171, 177, 230, 233, 261, 322, 336, 348, 354, 376, 468, 504, 668, 737], "ζ = 1/2": [-124, 50, 87, 117, 133, 137, 141, 165, 178, 230, 236, 270, 317, 336, 363, 373, 374, 471, 497, 681, 761]}, "(0, 0, ζ)": {"ζ = 0": [0, 0, 0, 111, 111, 133, 133, 190, 200, 235, 235, 251, 251, 286, 301, 301, 360, 453, 556, 631, 631], "ζ = 1/4*": [22, 22, 42, 110, 110, 134, 134, 189, 197, 230, 230, 254, 254, 286, 302, 302, 362, 451, 559, 631, 631], "ζ = 1/2*": [42, 42, 83, 105, 105, 134, 134, 186, 189, 221, 221, 258, 258, 286, 304, 304, 366, 447, 568, 631, 631], "ζ = 3/4*": [61, 61, 97, 97, 119, 135, 135, 174, 184, 214, 214, 261, 261, 286, 306, 306, 371, 443, 576, 631, 631], "ζ = 1": [71, 71, 91, 91, 135, 135, 142, 159, 181, 211, 211, 261, 261, 286, 306, 306, 374, 441, 580, 631, 631]}}, "density_of_states": {"bin_width_cm-1": 40, "percent_of_modes": [0, 4, 14, 13, 10, 10, 6, 7, 12, 4, 0, 4, 4, 2, 0, 3, 4, 2, 1, 0], "percent_imaginary": 0.6}, "mean_frequency_cm-1": null, "zero_point_energy_meV_per_atom": null, "vibrational_entropy_J_per_K_mol_atoms": null, "isochoric_heat_capacity_J_per_K_mol_atoms": null}, "measured": ["Measured: highest zone-centre phonon 670 cm⁻¹ (Ruddlesden-Popper n=1, single crystal, far-infrared reflectivity with Kramers-Kronig analysis).", "Measured: highest zone-centre phonon 695.5 cm⁻¹ (K2NiF4-type tetragonal, single crystal, 15 K, inelastic neutron scattering)."], "ground_state": {"method": "r²SCAN", "program": "our DFT code", "energy_above_hull_meV_per_atom": 0, "magnetic_order": "ferromagnetic", "kind_of_order_is_decided_in_this_method": false}, "notes_on_the_results": {"notes": ["The imaginary modes weren't calculated again with more k-points, although too few can make one where the bands are steep.", "There are imaginary modes at 1 of the 4 wavevectors that were calculated. The lowest calculated mode is 124i cm⁻¹ at q = (1/2, 1/2, 0). It has 100% of its kinetic energy on O, and moves the atoms mostly perpendicular to c. O moves furthest. So in r²SCAN the crystal would distort at 0 K, but that functional can invent such a mode in a magnetic metal. In our test it gave a stable ferromagnet (hcp Co) a mode of about 250i cm⁻¹ in two codes, where PBEsol has a real one at 266 cm⁻¹.", "The sums over the modes don't count as values, since they need every mode to be real. With every imaginary mode, which is 0.6% of all, taken as a real one of the same size, the sums over the zone give a mean frequency of 279 cm⁻¹, a zero-point energy of 51.9 meV per atom, and at 298 K an entropy of 24.7 and a heat capacity of 20.9 J/(K·mol of atoms). The lowest gap in the spectrum runs from 387 to 441 cm⁻¹.", "It's calculated as a metal, without LO–TO splitting, so if the real crystal has a gap, the top of each band of modes may be too low.", "The forces are those of its calculated ferromagnetic order at 0 K.", "The remaining notes are on the crystal's structure and ground state.", "The magnetic order is undecided, since the lowest states are too close to rank with confidence.", "The Ru ions lie on a symmetry axis and, by a rough count from the net moment, may have their d level partly filled, and no run started from a Jahn–Teller distortion that alternates from ion to ion. So r²SCAN could have missed a gap that needs such a distortion, or an order of the orbitals or charges.", "The ground state leaves out spin–orbit coupling, which is strong on Ru, and can change or remove the moments, and with them the order and any gap."]}, "run_times": {"this_property": ["Our DFT code, r²SCAN single point (7 atoms, 1,024 k-points, spin-polarised): 25 s on 4 vCPUs (AMD EPYC).", "Our DFT code, r²SCAN single point, 24 runs (spin-polarised): from 24 s (7 atoms, 1,024 k-points) to 63 s (14 atoms, 512 k-points) on 16 vCPUs (AMD EPYC), summing to 18 min.", "phonopy, phonon spectrum and thermal properties from given force constants (7 atoms): 3 s on 4 vCPUs (AMD EPYC).", "phonopy, phonon density of states from given force constants (7 atoms): 2 s on 4 vCPUs (AMD EPYC).", "phonopy, phonon dispersion from given force constants (7 atoms): 2 s on 4 vCPUs (AMD EPYC).", "Together these used 4.9 vCPU-hours."]}}